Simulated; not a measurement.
{"formula": "La2InSe", "space_group": "Cmcm", "property": "relaxed structure and formation energy", "method": {"name": "r²SCAN+rVV10", "program": "dft"}, "notes": ["A learned potential took the relaxation's first steps, and DFT finished it. No distortion of lower symmetry was looked for, except any that an order of spins or orbitals brings, so the crystal may be unstable against one.", "The hull is built from a list of measured and predicted phases of these elements, in the same method. Most of those were relaxed by a learned potential and then loosely by DFT, which in a few left the potential's cell as it was.", "The states at the Fermi level are averaged over about 0.1 eV.", "A label such as La1 counts that element's sites, in the structure's order.", "The formation energy is relative to double hcp La, fcc In and trigonal Se.", "Our list of phases has no other structure of this formula, so none was compared."], "structure": {"cell": {"a": 4.502, "b": 24.437, "c": 4.435}, "sites": [["La", "4c", 0, 0.07, 0.25], ["La", "4c", 0, 0.3151, 0.25], ["In", "4c", 0, 0.4598, 0.25], ["Se", "4c", 0, 0.1924, 0.25]], "relaxed_in": "r²SCAN+rVV10", "before_relaxation": {"source": "a guess, made by putting other elements into a known structure and scaling its cell", "space_group": "Cmcm", "cell": {"a": 4.56, "b": 24.666, "c": 4.367}, "sites": [["La", "4c", 0, 0.0662, 0.25], ["La", "4c", 0, 0.3164, 0.25], ["In", "4c", 0, 0.4649, 0.25], ["Se", "4c", 0, 0.1912, 0.25]]}}, "values": {"formation_energy_eV_per_atom": -1.428, "energy_above_hull_meV_per_atom": 41, "cohesive_energy_eV_per_atom": 4.88, "band_gap_eV": 0.0, "states_at_fermi_level_per_eV_per_atom": 0.61, "unenhanced_sommerfeld_coefficient_mJ_per_K2_per_mol_of_atoms": 1.43, "density_g_per_cm3": 6.42, "volume_Å3_per_atom": 30.5, "magnetic_order": "none", "dimensions_of_bonding": 3, "is_polar": false, "nearest_neighbours_Å": {"In–In": 2.96, "La–Se": 2.99}, "neighbours": {"La1": "1 Se at 2.99 Å and 6 In (4 at 3.24 and 2 at 3.51 Å)", "La2": "5 Se (1 at 3.00 and 4 at 3.17 Å) and 1 In at 3.54 Å", "In": "2 In at 2.96 Å and 7 La (4 at 3.24, 2 at 3.51 and 1 at 3.54 Å)", "Se": "6 La (1 at 2.99, 1 at 3.00 and 4 at 3.17 Å) [SeLa₆ octahedron, angles 87 to 93°]"}, "lowest_mixture_of_other_formulas": [{"formula": "LaIn", "space_group": "I4/mmm", "share_of_atoms": 0.5, "formation_energy_eV_per_atom": -0.664, "structure_is_from": "our own calculations"}, {"formula": "LaSe", "space_group": "Fm-3m", "share_of_atoms": 0.5, "formation_energy_eV_per_atom": -2.274, "structure_is_from": "the Materials Project"}], "energy_above_that_mixture_meV_per_atom": 41}, "notes_on_the_results": {"notes": ["Through its 1 Se, La1 shares corners with 5 La (La–Se–La 87 to 180°). Through its 5 Se, La2 shares edges with 8 La, and corners with 9 La (La–Se–La 87 to 180°). That count leaves out In.", "No lower state came from starting with parallel or opposed spins."], "on_the_method": {"known_error": "On compounds with a large volume per atom in our tests, it missed measured formation enthalpies by 0.06 eV per atom and volumes by 1.7% on average. Its competing phases and elements may have used any of our builds. Put on one zero, their energies agreed within 0.13 meV per atom in nine of ten, but about one magnetic run in fifty ended in another state."}}, "run_times": {"relaxation_and_ground_state": ["The learned potential PET-MAD, first guess at the structure, which DFT may not use (8 atoms): 10 s on 4 vCPUs (AMD EPYC).", "r²SCAN+rVV10 single point, 9 runs (8 atoms): from 12 s (128 k-points, light settings) to 48 s (128 k-points, spin-polarised, light settings) on 4 vCPUs (AMD EPYC), summing to 3.7 min.", "r²SCAN+rVV10 single point, 3 runs: from 12 s (8 atoms, 432 k-points) to 22 s (16 atoms, 98 k-points, spin-polarised, light settings) on 16 vCPUs (AMD EPYC), summing to 53 s.", "r²SCAN+rVV10 relaxation, 2 runs (8 atoms, 5 steps): 13 s (243 k-points) and 20 s (432 k-points) on 16 vCPUs (AMD EPYC).", "r²SCAN+rVV10 single point with band energies (8 atoms, 243 k-points, bands at 177 k-points): 13 s on 16 vCPUs (AMD EPYC).", "Together these used 42 vCPU-minutes."]}}